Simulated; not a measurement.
{"formula": "C14H14Cl2N4Zn", "space_group": "P2_1", "property": "point defect", "of": {"defect": "Br on Cl's site", "site": ["Cl", "2a", 0.3943, 0.0206, 0.1349]}, "method": {"name": "r²SCAN+rVV10 supercell at one k-point, searched from several starting structures in PBEsol, corrected for its size, and set against HSE06's band edges", "program": "VASP 6.6.1, with our DFT code for the band edges and the permittivity, and pydefect 0.10.1 for the correction"}, "notes": ["Charges from +2 to −2 were calculated, in a supercell of 140 atoms whose images lie 11.0 Å apart. There, at one mean-value k-point, away from Γ, VASP relaxed 16 defect structures with PBEsol, and then, with r²SCAN+rVV10, the best at each charge that the defect held. A relaxation stops, often at its first step in the second functional, once it is predicted to gain under 4 meV more in the first or 8 meV in the second, and that gain is counted. One that runs out of steps may have up to 50 meV left. The size correction (after Kumagai and Oba) uses a static permittivity of 3.5 to 4.1 by axis. Of two sites it is on the one that is lowest at a charge of 0, by 0.03 eV in PBEsol. Its other charges were started only there, and on another site its levels may differ.", "An electron that might trap itself beside it wasn't sought. Only the nearest neighbours are listed, so longer bonds may be left out. HSE06 often makes so wide a gap too narrow, by a few tenths of an eV or, in the widest, by over 2 eV, so levels may lie further from one edge or both than is given, and one just inside the true gap may be missed. The edges' error also passes into the formation energies of charged states, and of those with a shallow or localised carrier.", "The remaining notes are on the crystal's structure and ground state.", "The gap in r²SCAN+rVV10 is typically 20 to 30% too narrow, by our tests."], "caution": "Some of these results are doubtful; see the notes after them.", "structure": {"cell": {"a": 7.494, "b": 10.89, "c": 8.915, "beta": 96.53}, "sites": [["Zn", "2a", 0.1918, -0.0004, 0.2996], ["C", "2a", 0.0547, 0.279, 0.7532], ["C", "2a", 0.1445, 0.4775, 0.231], ["C", "2a", 0.1459, 0.5524, 0.9638], ["C", "2a", 0.1966, 0.489, 0.3849], ["C", "2a", 0.1981, 0.2351, 0.8521], ["C", "2a", 0.2101, 0.5586, 0.1296], ["C", "2a", 0.2469, 0.3323, 0.9476], ["C", "2a", 0.2565, 0.9563, 0.6284], ["C", "2a", 0.3122, 0.5824, 0.439], ["C", "2a", 0.3273, 0.6519, 0.1844], ["C", "2a", 0.3567, 0.8917, 0.7437], ["C", "2a", 0.3773, 0.6649, 0.3389], ["C", "2a", 0.4642, 0.814, 0.6701], ["C", "2a", 0.4993, 0.7681, 0.3993], ["N", "2a", 0.0173, 0.3952, 0.7871], ["N", "2a", 0.1361, 0.4266, 0.9069], ["N", "2a", 0.2977, 0.9198, 0.4933], ["N", "2a", 0.4265, 0.8333, 0.521], ["H", "2a", 0.0234, 0.7336, 0.3399], ["H", "2a", 0.0103, 0.5907, 0.9422], ["H", "2a", 0.0536, 0.404, 0.1908], ["H", "2a", 0.1459, 0.4246, 0.4624], ["H", "2a", 0.1576, 0.0275, 0.6334], ["H", "2a", 0.2329, 0.6058, 0.898], ["H", "2a", 0.2588, 0.1453, 0.8568], ["H", "2a", 0.3498, 0.5916, 0.5597], ["H", "2a", 0.353, 0.9025, 0.8636], ["H", "2a", 0.3508, 0.3415, 0.0406], ["H", "2a", 0.3772, 0.7167, 0.1064], ["H", "2a", 0.3694, 0.2335, 0.5529], ["H", "2a", 0.4352, 0.2473, 0.2887], ["H", "2a", 0.4805, 0.3343, 0.689], ["Cl", "2a", 0.0778, 0.1775, 0.3696], ["Cl", "2a", 0.3943, 0.0206, 0.1349]], "relaxed_in": "r²SCAN+rVV10", "starting_structure": "a measured one from the Crystallography Open Database"}, "values": {"host_band_gap_eV": 5.28, "stable_charges": [0], "transition_levels": [], "formation_energy_with_fermi_level_at_valence_band_top_eV": {"0": 0.17}, "formation_energy_with_fermi_level_in_mid_gap_eV": 0.17, "growth_for_these_energies": {"chemical_potentials_from_elements_at_0_K_eV": {"Br": -2.03, "Cl": -2.42}, "in_equilibrium_with": ["the phases into which the crystal would decompose, in its place", "elemental C", "solid CH₄ from the Materials Project", "solid NH₄Cl from the Materials Project", "solid Zn₂(NH₃)₂(NH₂)₃Cl from OQMD", "solid Zn(NH₃)₂(NH₂)Br from OQMD", "solid Zn(NH₃)₂Cl₂ (structure by analogy)"]}}, "ground_state": {"method": "r²SCAN+rVV10", "program": "our DFT code", "energy_above_hull_meV_per_atom": 222, "magnetic_order": "none"}, "notes_on_the_results": {"notes": ["Aligned by the mean electrostatic potential, HSE06's valence-band top lies 0.41 eV below r²SCAN+rVV10's, and its conduction-band bottom 0.42 eV above r²SCAN+rVV10's, whose gap is 4.45 eV with the supercell's settings. Unless it is said below, a deep level stays put while those edges move, so its depth changes by that edge's shift.", "The defect is neutral at every Fermi level, with no level in the gap.", "At a charge of 0, it has 1 Zn at 2.38 Å and 3 H at 2.72 to 2.82 Å, where Cl had 1 Zn at 2.24 Å and 3 H at 2.67 to 2.82 Å.", "By these energies the crystal can't form from Cl₂, H₂ and N₂ at 1000 K and 1 bar (−1.20 eV for Cl, −0.71 eV for H and −1.03 eV for N), so, of the growths that its competing phases allow, the one that needs the least of those gases is taken, whether or not it is the best. These energies put the crystal 222 meV per atom above its competing phases of other formulas, so it is taken as level with them, which narrows the chemical potentials' range or fixes them.", "No growth is in equilibrium with so unstable a crystal. Its own atoms' chemical potentials are on average 0.22 eV higher than those that are used, and one element's may be many times that, which would shift the formation energies, but not the levels."], "on_the_method": {"known_error": "This sort of defect wasn't checked systematically, but donors' levels deeper than 0.1 eV were 0.4 eV from measured ones on average, and anion vacancies' 0.6 eV; formation energies were 0.5 eV off for Schottky and Frenkel pairs, nearly all in halides, and a like calculation of neutral oxygen vacancies was 0.8 eV off."}}, "run_times": {"this_property": ["Our DFT code, r²SCAN single point, 2 runs (70 atoms): 16 s (16 k-points) and 32 s (60 k-points) on 16 vCPUs (AMD EPYC).", "Our DFT code, r²SCAN single point with band energies, 3 runs (70 atoms, 16 k-points): from 22 s (bands at 17 k-points) to 91 s (bands at 68 k-points) on 16 vCPUs (AMD EPYC), summing to 2.5 min.", "Our DFT code, HSE06 single point with band energies (70 atoms, 8 k-points, bands at 2 k-points): 3.0 min on 32 vCPUs (Intel Xeon).", "Our DFT code, r²SCAN single point with band energies (70 atoms, 36 k-points, bands at 4 k-points): 28 s on 16 vCPUs (Intel Xeon).", "Our DFT code, r²SCAN DFPT Γ-point phonons, permittivity and Born charges with their ground state (70 atoms, 16 k-points, further k-points of its own for the field's response): 6.4 min on 16 vCPUs (Intel Xeon).", "pydefect, finite-size charge corrections, 12 runs: 2 to 3 s each on 4 vCPUs (AMD EPYC), summing to 26 s.", "Its runs, timed or not, include those on the perfect crystal, and any on an element, but not those behind its hull of competing phases."]}}